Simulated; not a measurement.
{"formula": "Os2Ge3", "space_group": "Pbcn", "property": "relaxed structure and formation energy", "method": {"name": "r²SCAN", "program": "our DFT code", "known_error": "On alloys and other crystals with few anions or none in our tests, it missed measured formation enthalpies by 0.05 eV per atom and volumes by 1.5% on average. Its competing phases and elements may have used any of our builds. Put on one zero, their energies agreed within 0.13 meV per atom in nine of ten, but about one magnetic run in fifty ended in another state."}, "notes": ["A learned potential took the relaxation's first steps, and DFT finished it. No distortion of lower symmetry was looked for, except any that an order of spins or orbitals brings, so the crystal may be unstable against one.", "The values with spin–orbit coupling rest on a further run, with no atom moved. All the others leave it out. In our tests on six compounds, our DFT code and VASP differed by 0.01 eV per atom on average in the coupling's effect on the formation energy.", "The hull is built from a list of measured and predicted phases of these elements, in the same method. Most of those were relaxed by a learned potential and then loosely by DFT, which in a few left the potential's cell as it was.", "In our tests the cohesive energies of 22 transition metals missed by 0.4 eV per atom on average, and a compound carries its elements' errors in proportion.", "A label such as Os1 counts that element's sites, in the structure's order.", "The formation energy is relative to hcp Os and diamond Ge.", "In an intermetallic compound, boride, carbide or silicide of a transition metal, the gap in r²SCAN can be too wide as well as too narrow.", "With spin–orbit coupling a gap in r²SCAN is usually too narrow, so it needn't be nearer the real one than the gap without."], "caution": "Some of these results are doubtful; see the notes after them.", "values": {"formation_energy_eV_per_atom": -0.056, "energy_above_hull_meV_per_atom": 0, "cohesive_energy_eV_per_atom": 5.63, "band_gap_eV": 0.9, "gap_is_direct": true, "least_direct_gap_eV": 0.9, "density_g_per_cm3": 12.9, "volume_Å3_per_atom": 15.41, "magnetic_order": "none", "formation_energy_with_spin_orbit_eV_per_atom": -0.028, "band_gap_with_spin_orbit_eV": 0.78, "least_direct_gap_with_spin_orbit_eV": 0.78, "dimensions_of_bonding": 3, "is_polar": false, "nearest_neighbours_Å": {"Os–Ge": 2.42}, "neighbours": {"Os1": "8 Ge at 2.45 to 2.86 Å and 4 Os (2 at 2.97 and 2 at 3.14 Å)", "Os2": "6 Ge (2 at 2.42, 2 at 2.45 and 2 at 2.54 Å) and 4 Os (2 at 3.12 and 2 at 3.21 Å)", "Os3": "7 Ge at 2.43 to 2.61 Å and 4 Os (3 at 3.12 and 1 at 3.14 Å)", "Ge1": "5 Os at 2.45 to 2.75 Å and 4 Ge at 2.78 to 3.03 Å", "Ge2": "4 Os (1 at 2.42, 1 at 2.51 and 2 at 2.54 Å) and 2 Ge at 2.85 and 2.91 Å", "Ge3": "5 Os at 2.43 to 2.86 Å and 4 Ge at 2.78 to 2.94 Å"}, "lowest_mixture_of_other_formulas": [{"formula": "OsGe2", "space_group": "C2/m", "share_of_atoms": 0.9, "formation_energy_eV_per_atom": -0.057, "structure_is_from": "the Materials Project"}, {"formula": "Os", "share_of_atoms": 0.1}], "energy_above_that_mixture_meV_per_atom": -4}, "measured": ["Measured: density 12.82 g/cm³ (orthorhombic, Ru2Si3 type).", "Measured: volume 14.96 Å³/atom (diffraction)."], "structure": {"cell": {"a": 11.534, "b": 9.259, "c": 5.772}, "sites": [["Os", "4c", 0, 0.039, 0.25], ["Os", "4c", 0, 0.5755, 0.25], ["Os", "8d", 0.2452, 0.1869, 0.2415], ["Ge", "8d", 0.0737, 0.2119, 0.9563], ["Ge", "8d", 0.1318, 0.3953, 0.4012], ["Ge", "8d", 0.1787, 0.0655, 0.5913]], "relaxed_in": "r²SCAN", "before_relaxation": {"source": "a calculated one from the Materials Project", "space_group": "Pbcn", "cell": {"a": 11.545, "b": 9.261, "c": 5.777}, "sites": [["Os", "4c", 0, 0.0391, 0.25], ["Os", "4c", 0, 0.5755, 0.25], ["Os", "8d", 0.2452, 0.1869, 0.2409], ["Ge", "8d", 0.0737, 0.2123, 0.9566], ["Ge", "8d", 0.1322, 0.396, 0.4011], ["Ge", "8d", 0.1783, 0.0658, 0.5906]]}}, "notes_on_the_results": {"notes": ["Another structure of this formula, one from the Materials Project in space group P-4c2, lies 12 meV per atom above the crystal.", "The relaxed crystal is itself among the listed phases, one from the Materials Project, and the Materials Project or the COD lists a sample in its space group.", "No moments survive from a start with parallel spins.", "The band gap is direct, at Γ.", "Its band edges weren't searched for again with spin–orbit coupling, so its gap with that may be too wide."]}, "run_times": {"relaxation_and_ground_state": ["The learned potential PET-MAD, first guess at the structure, which DFT may not use (40 atoms): 14 s on 4 vCPUs (Intel Xeon).", "Our DFT code, r²SCAN single point, 3 runs (40 atoms): from 18 s (16 k-points, spin-polarised) to 29 s (64 k-points) on 16 vCPUs, summing to 67 s.", "Our DFT code, r²SCAN single point (40 atoms, 24 k-points): 36 s on 4 vCPUs (AMD EPYC).", "Our DFT code, r²SCAN relaxation (40 atoms, 36 k-points, 6 steps): 30 s on 16 vCPUs (AMD EPYC).", "Our DFT code, r²SCAN single point with band energies, 3 runs (40 atoms, 54 k-points): from 18 s (bands at 11 k-points) to 43 s (bands at 69 k-points) on 16 vCPUs, summing to 85 s.", "Our DFT code, r²SCAN+SOC single point with band energies (40 atoms, 24 k-points, bands at 13 k-points): 83 s on 16 vCPUs (AMD EPYC).", "Together these used 74 vCPU-minutes."]}}